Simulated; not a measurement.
{"formula": "CsRbKSb", "space_group": "P-3m1", "property": "orbital make-up of the electronic states", "method": {"name": "r²SCAN+rVV10, with Löwdin's projections of the states", "program": "our DFT code", "known_error": "In our tests on 61 crystals, our DFT code and VASP agreed within 0.05 eV on a centre and 1 point on a share nine times in ten, but another choice of orbitals often changes a share by 10 to 60% of itself, and typically moves a centre by 0.1 eV, or by 0.3 for an early metal's d and 0.7 for a metal's p."}, "notes": ["Our DFT code projects the states on free atoms' orbitals, made orthogonal by Löwdin's method, and our own script averages over energy, so counts and shares are approximate.", "A shell's centre is the mean energy of the middle 80% of its filled states, over all its element's atoms, and its marks are the means around their 10% and 90% points. Its count includes its share of the bonds, so a formally empty shell has one too.", "Energies are from the valence-band top, and states are counted down to −17 eV. A shell may have gaps between its marks, so its centre is a mean and needn't be a level. Weight in a distant band can pull a mark far out, and the centre too.", "The shares of the highest filled and the lowest empty state are means over any states that are degenerate with them. Those within 0.3 eV can differ, since a flatter band nearby can outweigh that state.", "The empty d shell of Cs isn't projected on, so the other atoms' shares take in part of that weight.", "These states are calculated without spin–orbit coupling, which would split Cs 5p, Rb 4p and Sb 5p.", "The remaining notes are on the crystal's structure and ground state.", "Without spin–orbit coupling, a narrow gap in r²SCAN+rVV10 of a compound of Sb, Te, Hg or Tl can be too wide as well as too narrow."], "caution": "Some of these results are doubtful; see the notes after them.", "structure": {"cell": {"a": 6.154, "c": 11.565}, "sites": [["Cs", "2d", "1/3", "2/3", 0.0863], ["Rb", "2d", "1/3", "2/3", 0.4174], ["K", "2c", 0, 0, 0.2638], ["Sb", "2d", "1/3", "2/3", 0.7416]], "relaxed_in": "r²SCAN+rVV10", "starting_structure": "a calculated one from the Open Quantum Materials Database"}, "values": {"filled_shells": {"Cs 5p": {"electrons_per_atom": 6.0, "centre_eV": -9.81, "lower_mark_eV": -10.1, "upper_mark_eV": -9.5}, "Rb 4p": {"electrons_per_atom": 6.0, "centre_eV": -12.25, "lower_mark_eV": -12.4, "upper_mark_eV": -12.1}, "K 3p": {"electrons_per_atom": 6.0, "centre_eV": -14.8, "lower_mark_eV": -14.9, "upper_mark_eV": -14.7}, "Sb 5s": {"electrons_per_atom": 1.8, "centre_eV": -7.2, "lower_mark_eV": -7.3, "upper_mark_eV": -7.1}, "Sb 5p": {"electrons_per_atom": 4.8, "centre_eV": -0.35, "lower_mark_eV": -0.8, "upper_mark_eV": -0.1}}, "shares_within_0.3_eV_of_the_valence_band_top_percent": {"Sb 5p": 89, "the rest": 11}, "shares_within_0.3_eV_of_the_conduction_band_bottom_percent": {"Sb 5s": 17, "Sb 5p": 12, "the rest": 72}, "shares_of_the_highest_filled_state_percent": {"Sb 5p": 95, "the rest": 5}, "shares_of_the_lowest_empty_state_percent": {"Sb 5s": 20, "the rest": 80}}, "ground_state": {"method": "r²SCAN+rVV10", "program": "our DFT code", "energy_above_hull_meV_per_atom": 23, "magnetic_order": "none"}, "notes_on_the_results": {"notes": ["The highest energy at which Cs 5p holds most of the states is −9.53 eV, and the next band begins 2.10 eV above that. The highest energy at which Rb 4p holds most of the states is −12.13 eV, and the next band begins 1.95 eV above that. The highest energy at which K 3p holds most of the states is −14.73 eV, and the next band begins 2.30 eV above that.", "The rest of the states lies in shells that aren't named, such as most elements' outer s, or in no orbital, as between the atoms. At the conduction-band bottom it is so large that the named shells are a poor description. Most metals' empty p shells aren't projected on, so their neighbours' counts and shares take in part of that weight.", "The remaining notes are on the crystal's structure and ground state.", "Another structure of this formula, one from Alexandria in space group F-43m, lies 21 meV per atom below the crystal."]}, "run_times": {"this_property": ["Our DFT code, r²SCAN+rVV10 single point with density of states (8 atoms, 108 k-points, 605-point k-mesh for the density of states): 24 s on 16 vCPUs (Intel Xeon)."]}}